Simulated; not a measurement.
{"formula": "TiTaC2", "space_group": "R-3m", "property": "electron–phonon coupling and superconductivity", "method": {"name": "Harmonic phonons and their coupling to the electrons by linear response in PBEsol, with spin–orbit coupling, and then the isotropic Eliashberg equations, with an assumed μ* of 0.13, the conventional value (arXiv:cond-mat/9604124), which we take at the phonons' root mean square energy", "program": "dft", "known_error": "In our tests on 11 heavy superconductors it gave 0.4 to 3.4 times the measured transition temperatures, and typically 0.8 times."}, "notes": ["The mesh of phonons stands for a supercell 12 Å wide. The electrons' smearing of 0.4 eV, with which the phonons were calculated, can hide a weak charge-density wave. For the sums over the Fermi surface, the phonons and their coupling were interpolated onto a much denser mesh.", "Our own script gets the gap at 0 K, which is Δ and not 2Δ, from the isotropic transition by Mitrović's fit, the coherence length from that gap, and the penetration depth from λ and the plasma energy, as means over directions for a crystal without defects.", "It's in PBEsol since the DFT code's linear response in r²SCAN doesn't take spin–orbit coupling."], "caution": "Some of these results are doubtful; see the notes after them.", "values": {"electron_phonon_coupling_lambda": 0.48, "lambda_by_the_element_that_moves": {"Ti": 0.14, "Ta": 0.17, "C": 0.17}, "three_lowest_branches_share_of_lambda_percent": 35, "most_strongly_coupled_share_of_the_zone_that_gives_half_of_lambda_percent": 38, "superconducting_temperature_K": 2.1, "superconducting_temperature_at_other_mu_star_K": {"0.10": 3.8, "0.16": 1.0}, "superconducting_temperature_anisotropic_K": 2.3, "superconducting_temperature_by_mcmillans_formula_K": 2.6, "superconducting_temperature_by_allen_and_dynes_formula_K": 2.6, "superconducting_gap_meV": 0.32, "gap_spread_percent": 36, "london_penetration_depth_nm": 39, "coherence_length_nm": 320, "sommerfeld_coefficient_with_phonon_enhancement_mJ_per_K2_per_mol_of_formula_units": 4.1, "states_of_both_spins_at_fermi_level_per_eV_per_atom": 0.3, "plasma_energy_eV": 6.2, "root_mean_square_fermi_speed_1e6_m_per_s": 0.72, "coupling_weighted_logarithmic_mean_phonon_energy_meV": 36, "coupling_weighted_root_mean_square_phonon_energy_meV": 50, "lambda_times_mean_square_phonon_energy_meV2": 1200, "phonon_energy_below_which_half_of_lambda_lies_meV": 36, "highest_phonon_energy_meV": 90}, "structure": {"cell": {"a": 3.114, "c": 15.209}, "sites": [["Ti", "3a", 0, 0, 0], ["Ta", "3b", 0, 0, 0.5], ["C", "6c", 0, 0, 0.251]], "relaxed_in": "r²SCAN", "starting_structure": "a calculated one from the Materials Project"}, "ground_state": {"method": "r²SCAN", "program": "dft", "energy_above_hull_meV_per_atom": 10, "magnetic_order": "none"}, "notes_on_the_results": {"notes": ["The values aren't for the structure given, but for the one to which it relaxes again in PBEsol without spin–orbit coupling, where its volume is 1.9% smaller.", "The anisotropic transition temperature is from equations that let the gap vary over the Fermi surface, and follow the density of states away from the Fermi level. At a quarter of that temperature, the middle 90% of the states at the Fermi level have gaps of 0.28 to 0.40 meV, a spread of 36% of their mean.", "With an eighth of the points on the mesh for the Fermi surface, λ comes out 10% higher, and the transition 1.4 K higher. That is usually mostly the coarser mesh's own error, and no error bar. The full mesh's density of states is within 3% of the converged one. The phonons' own mesh wasn't refined.", "The remaining notes are on the crystal's structure and ground state.", "The crystal lies 10 meV per atom above another structure of this formula, one from our own calculations in space group I4_1/amd."]}, "run_times": {"this_property": ["PBEsol single point (4 atoms, 256 k-points): 5 s on 4 vCPUs (AMD EPYC).", "PBEsol relaxation (4 atoms, 864 k-points, 6 steps): 9 s on 4 vCPUs (AMD EPYC).", "PBEsol relaxation (4 atoms, 5,324 k-points, 5 steps): 9 s on 16 vCPUs (AMD EPYC).", "PBEsol+SOC DFPT electron–phonon coupling with its ground state, Boltzmann resistivity and Eliashberg equations (4 atoms, 864 k-points, 32-point q-mesh, 16,384-point fine k- and q-mesh): 30 min on 60 vCPUs (AMD EPYC).", "Together these used 30 vCPU-hours."]}}